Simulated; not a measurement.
{"formula": "CaHf3N4", "space_group": "P6_3/mmc", "property": "Bader charges", "method": {"name": "r²SCAN, with Bader's analysis of the density", "program": "our DFT code", "known_error": "In our tests on over 100 crystals, our DFT code's and VASP's mean charges of an element differed by 0.01 e in the median, and by about 0.3 e at most, in perchlorates, where our DFT code's match a calculation with all the electrons."}, "notes": ["Sites are numbered by element in the order of the structure's list, and are given only where an element's atoms differ by 0.05 e or more.", "A Bader charge is not an oxidation state: in a salt it's usually smaller, and in an alloy it also counts how the atoms share the space.", "Our own script averages the atoms' charges, and gives any maximum of the density on a bond between two like atoms of a non-metal or metalloid to those atoms.", "Electrons between the atoms, as in an electride, count as an atom's unless the density has a maximum there.", "The values leave out spin–orbit coupling."], "structure": {"cell": {"a": 3.228, "c": 21.707}, "sites": [["Ca", "2c", "1/3", "2/3", 0.25], ["Hf", "2a", 0, 0, 0], ["Hf", "4f", "1/3", "2/3", 0.6215], ["N", "4e", 0, 0, 0.175], ["N", "4f", "1/3", "2/3", 0.0603]], "relaxed_in": "r²SCAN", "starting_structure": "a calculated one from the Alexandria database"}, "values": {"mean_charges_e": {"Ca": 1.38, "Hf": 2.15, "N": -1.96}, "charges_of_unlike_sites_e": {"Hf1": 2.03, "Hf2": 2.21, "N1": -1.91, "N2": -2.01}, "mean_basin_volumes_Å3": {"Ca": 11.8, "Hf": 11.0, "N": 13.3}}, "ground_state": {"method": "r²SCAN", "program": "our DFT code", "energy_above_hull_meV_per_atom": 25, "magnetic_order": "none"}, "run_times": {"this_property": ["Our DFT code, r²SCAN single point with Bader charges (16 atoms, 675 k-points): 38 s on 4 vCPUs (AMD EPYC)."]}}